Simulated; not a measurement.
{"formula": "PuRuSi", "space_group": "Pnma", "property": "Bader charges", "method": {"name": "r²SCAN, with Bader's analysis of the density", "program": "our DFT code", "known_error": "In our tests on over 100 crystals, our DFT code's and VASP's mean charges of an element differed by 0.01 e in the median, and by about 0.3 e at most, in perchlorates, where our DFT code's match a calculation with all the electrons."}, "notes": ["A Bader charge is not an oxidation state: in a salt it's usually smaller, and in an alloy it also counts how the atoms share the space.", "Our own script averages the atoms' charges, and gives any maximum of the density on a bond between two like atoms of a non-metal or metalloid to those atoms.", "Electrons between the atoms, as in an electride, count as an atom's unless the density has a maximum there.", "The values leave out spin–orbit coupling.", "The remaining notes are on the crystal's structure and ground state.", "A partly filled 5f shell has several states in r²SCAN, and a calculation can end in one that is up to 0.1 eV per atom above the lowest, with another gap and another ranking of the magnetic orders. In our tests, r²SCAN's volumes for metals with moments on plutonium ran from 6% too small to 10% too large.", "The ground state's moments on plutonium are the spins alone, without the orbital moments that spin–orbit coupling brings. The real moments on plutonium, and their order, may be quite different, and in many such metals they vanish.", "DFT can miss strong correlation in the 5f bands of plutonium, so the real states at the Fermi level may be quite different.", "r²SCAN can give a metal moments that are too large, or that the real one lacks, and can choose the wrong order."], "caution": "The crystal's structure or ground state is in some doubt; see the notes after the results.", "structure": {"cell": {"a": 7.298, "b": 4.356, "c": 6.709}, "sites": [["Pu", "4c", 0.0174, 0.25, 0.1713], ["Ru", "4c", 0.3605, 0.25, 0.9309], ["Si", "4c", 0.1933, 0.25, 0.6107]], "relaxed_in": "r²SCAN", "starting_structure": "a calculated one from the Open Quantum Materials Database"}, "values": {"mean_charges_e": {"Pu": 1.17, "Ru": -1.03, "Si": -0.14}, "mean_basin_volumes_Å3": {"Pu": 19.3, "Ru": 18.9, "Si": 15.1}}, "ground_state": {"method": "r²SCAN", "program": "our DFT code", "energy_above_hull_meV_per_atom": 0, "magnetic_order": "antiferromagnetic"}, "notes_on_the_results": {"notes": ["The remaining notes are on the crystal's structure and ground state.", "Learned potentials relaxed some other structures of this formula and put them higher, and DFT didn't calculate them, so one may still be lower."]}, "run_times": {"this_property": ["Our DFT code, r²SCAN single point with Bader charges (24 atoms, 240 k-points, spin-polarised): 3.4 min on 32 vCPUs (AMD EPYC)."]}}